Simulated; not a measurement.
{"property": "XPS core-level shifts at a defect", "host": "monoclinic HfO₂", "formula": "HfO2", "space_group": "P2_1/c", "defect": "Sn on a site of Hf", "symbol": "Sn_Hf(0)", "charge": 0, "series": ["Core-level shifts of the host's atoms around a guest on a site of Hf in monoclinic HfO₂"], "method": "Every value is calculated by DFT, and not measured, in the plane-wave PAW program VASP 6.6.1. The cell has 144 sites, on a lattice from r²SCAN in our DFT code, with one mean-value k-point, a cutoff of 410 eV and the PAW files Hf_sv_GW, O and Sn_d. The start is the lowest state of this charge in an earlier search of many sites, shapes and spins, in r²SCAN and HSE06. Its relaxation is in the meta-GGA r²SCAN, as a closed shell. That state's bonds, charges and core levels are used to choose at most three atoms, within 5.5 Å of the defect. On that structure, r²SCAN, the screened hybrid HSE06 and the GGA PBEsol give each one's binding energy as the difference of two total energies (ΔSCF), without and with a whole core hole. Its electron leaves the cell, the valence electrons relax, and the atoms and the other core electrons are held. The hole has no spin, and there is no spin–orbit coupling. Such an energy holds a constant of the PAW file, so only its shift is given, from a reference in the same supercell. Our own code aligns each cell with the perfect one by its far atoms' core levels, and takes out the potential of a charged defect's images, as Kumagai and Oba's point charges (Phys. Rev. B 89, 195205) in the crystal's calculated static permittivity. Bader charges are from critic2, with the smooth valence density summed in the whole density's basins, so they can differ from all-electron ones. The warm-ups start from neutral atoms' density, which in a charged cell draws a harmless warning from VASP's mixer (BRMIX).", "definitions": "A positive shift is to a higher binding energy. It's that between two peaks of one sample, with one Fermi level, in the limit of few defects. A defect that moves the Fermi level also moves all the peaks together, which isn't counted. A charged defect's own potential is counted, with no screening by free carriers or by a nearby defect of the other sign. The initial-state part is from the Kohn–Sham core level in the ground state, and the screening part is the rest, which is negative where the electrons screen the hole better than at the reference. The final state is the one that an SCF with a closed shell reached, and there are no satellites, widths or intensities. Few atoms lie beside a dilute defect, so a shift doesn't show that its peak could be seen. A small v is a vacancy.", "lab_check": "This method missed its lab check, whose mark was a mean miss of 25%. On 36 shifts of a host's atom with one or two known bonds changed, r²SCAN's mean miss was 0.63 eV, or 56% of the measured shifts' mean size (59% in HSE06 and 52% in PBEsol). Of the 34 that were measured at 0.3 eV or more, it gave 33 the right sign and 1 almost no shift, but it gave the smaller shift of Si–H in silicon the wrong sign. All are lines of O, C, Si, Ge or As, so no metal's line was checked, and none was measured at a lone defect in a bulk crystal. They are of the same bond at a surface, at an interface or in a film, where its strain, screening and charge differ. Our shift was too large in 13 of the 14 where our defect was charged (mostly O–H), and too small in 15 of the 22 where it was neutral. On 6 shifts between two forms of a guest, mostly in heavily doped or implanted samples, r²SCAN's mean miss was 2.55 eV (89%), with every sign right. Most of that miss is from two shifts in SiO₂ between forms of opposite charge, which it made about 2.5 times too large.", "known_error": "In our tests in r²SCAN, a cell about twice as large moved 35 shifts at 16 charged defects by a mean 0.02 eV (1.5% of their mean size) and at most 0.08, and 12 shifts at 6 neutral ones by a mean 0.04 eV (6%) and at most 0.15, at a deep defect in silicon. A cutoff of 600 eV with harder PAW files for the light elements moved 20 shifts by a mean 0.01 eV (0.7%). Like atoms' core levels in the perfect cells differ by up to 0.04 eV, and mostly by under 0.01, so a shift of under 0.1 eV means little. Searching 61 defects again, with three times the random moves, found a lower state at 7 of their 183 stable charges (4%).", "notes": ["Sn's own line isn't given, as this defect is the reference for Sn's other forms in this crystal."], "lines": [{"line": "O 1s", "atom": "O4", "which": "the O whose bonds the defect changes most, or one of several such, which is on or near a site of its own, 2.1 Å from the nearest part of the defect", "neighbours_in_r²SCAN": "1 Sn at 2.11 Å and 3 Hf at 2.18 to 2.28 Å", "Bader_charge_in_r²SCAN_e": -1.33, "against": "the line of O on the same kind of site in the perfect crystal", "shift_eV": {"r²SCAN": 0.09, "HSE06": 0.09, "PBEsol": 0.08}, "shift_from_the_mean_line_of_all_its_sites_eV": {"r²SCAN": 0.34, "HSE06": 0.35, "PBEsol": 0.31}, "agreement_between_methods": "The three methods agree that it's within 0.1 eV of zero. They span 0.01 eV.", "parts_in_r²SCAN_eV": {"initial_state": 0.21, "screening": -0.12}, "alignment_and_images_included_in_r²SCAN_eV": 0.02, "reference_sites_in_r²SCAN": [{"is_this_atom's": true, "share": 0.5, "neighbours": "4 Hf at 2.14 to 2.25 Å", "Bader_charge_e": -1.35, "shift_from_the_mean_eV": 0.24}, {"share": 0.5, "neighbours": "3 Hf at 2.04 to 2.14 Å", "Bader_charge_e": -1.29, "shift_from_the_mean_eV": -0.24}]}, {"line": "O 1s", "atom": "O8", "which": "of the O at and around the defect, the one with the largest initial-state shift, which is on or near a site of its own, 2.4 Å from the nearest part of the defect", "neighbours_in_r²SCAN": "3 Hf at 2.11 to 2.20 Å and 1 Sn at 2.39 Å", "Bader_charge_in_r²SCAN_e": -1.34, "against": "the line of O on the same kind of site in the perfect crystal", "shift_eV": {"r²SCAN": -0.29, "HSE06": -0.3, "PBEsol": -0.28}, "shift_from_the_mean_line_of_all_its_sites_eV": {"r²SCAN": -0.04, "HSE06": -0.04, "PBEsol": -0.04}, "agreement_between_methods": "The three methods agree on the sign. They span 0.02 eV, or 7% of their mean size.", "parts_in_r²SCAN_eV": {"initial_state": -0.22, "screening": -0.07}, "alignment_and_images_included_in_r²SCAN_eV": 0.02, "reference_sites_in_r²SCAN": [{"is_this_atom's": true, "share": 0.5, "neighbours": "4 Hf at 2.14 to 2.25 Å", "Bader_charge_e": -1.35, "shift_from_the_mean_eV": 0.24}, {"share": 0.5, "neighbours": "3 Hf at 2.04 to 2.14 Å", "Bader_charge_e": -1.29, "shift_from_the_mean_eV": -0.24}]}], "structure_in_r²SCAN": {"shape": "One Sn lies on a 7-fold site of Hf, with 7 O at 2.04 to 2.39 Å.", "largest_force_eV_per_Å": 0.03, "triplet_above_the_closed_shell_at_this_structure_and_k_point_eV": 4.48, "nearest_and_most_shifted_atoms": {"columns": "atom, x, y and z (Å from the defect's middle), Bader charge (e), and initial-state shift (eV; Hf 4f and O 1s) from its own site in the perfect crystal, or for one of the defect's own atoms from its reference", "rows": ["Sn1 0.000 0.000 0.000 +2.56 –", "O2 -1.722 -1.058 -0.252 -1.29 +0.11", "O3 -1.123 1.528 0.775 -1.29 +0.10", "O4 0.675 -1.383 1.439 -1.33 +0.21", "O5 -0.738 0.696 -1.867 -1.29 +0.01", "O6 1.576 1.131 -0.905 -1.34 +0.07", "O7 1.095 -1.514 -1.156 -1.34 +0.12", "O8 1.205 1.123 1.731 -1.34 -0.22", "Hf9 -2.462 -0.395 -2.147 +2.65 -0.04", "Hf10 0.451 2.202 -2.565 +2.65 +0.00", "Hf11 2.248 -2.544 0.476 +2.65 +0.00", "Hf12 2.681 -0.392 -2.135 +2.65 +0.01", "Hf13 -0.390 2.189 2.666 +2.65 -0.09", "Hf14 2.237 2.624 0.491 +2.66 -0.03", "O15 3.428 -1.053 -0.250 -1.29 +0.00", "Hf16 1.816 -0.373 3.091 +2.65 -0.07"]}, "primitive_cell_Å": ["5.1136 0.0000 -0.0068", "0.0000 5.1816 0.0000", "-0.8647 0.0000 5.2237"], "supercell_matrix": [[-1, 2, -1], [1, 2, 1], [2, -1, -1]], "nearest_image_Å": 12.4}, "run_times": ["r²SCAN relaxation in VASP, with core levels and a triplet's single point (144 atoms): 1,025 s on 16 vCPUs (AMD EPYC).", "r²SCAN relaxation of the perfect cell in VASP, with core levels and Bader charges (144 atoms): 341 s on 16 vCPUs (AMD EPYC).", "r²SCAN single point in VASP, and its Bader charges in critic2, 2 runs (144 atoms): 270 to 274 s each on 16 vCPUs (AMD EPYC).", "r²SCAN single points without a core hole and with each, in VASP, from a semilocal warm-up, 2 runs (144 atoms): 573 to 891 s each on 16 vCPUs (AMD EPYC).", "HSE06 single point without a core hole, in VASP, from a semilocal warm-up, 2 runs (144 atoms): 1,096 to 1,899 s each on 16 vCPUs (Intel Xeon).", "HSE06 single point with a core hole, in VASP, from a semilocal warm-up, 4 runs (144 atoms): 1,254 to 1,519 s each on 16 vCPUs (AMD EPYC, Intel Xeon).", "PBEsol single points without a core hole and with each, in VASP, from a semilocal warm-up, 2 runs (144 atoms): 483 to 549 s each on 16 vCPUs (AMD EPYC, Intel Xeon).", "PBEsol single point without a core hole, in VASP, from a semilocal warm-up (144 atoms): 222 s on 16 vCPUs (AMD EPYC)."]}